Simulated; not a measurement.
{"formula": "TlAg3MnSe4", "space_group": "P-43m", "property": "magnetic ground state among collinear orders", "method": {"name": "r²SCAN+rVV10", "program": "dft", "known_error": "On metals of V to Ni other than oxides and halides in our tests, it told rightly whether a magnet has a net moment or is an antiferromagnet in 82 of 96, made strong magnets' net moments 14% too large on average, and gave moments to 13 of 22 that have no magnetic order. Its competing phases and elements may have used any of our builds. Put on one zero, their energies agreed within 0.13 meV per atom in nine of ten, but about one magnetic run in fifty ended in another state."}, "notes": ["The moments are spins alone, and a site's is that within a sphere whose radius is about 0.4 of its atom's shortest bond.", "The values with spin–orbit coupling rest on a further run, with no atom moved and the spins started along c. All the others leave it out.", "The polarisation is averaged over about 0.1 eV.", "In our tests, without rVV10, r²SCAN made most magnetic metals' net moments too large, a few by over half. A weak moment can be several times too large, and even a large one may not be real."], "caution": "Some of these results are doubtful; see the notes after them.", "values": {"magnetic_order": "ferromagnetic", "kind_of_order_is_decided_in_this_method": true, "net_moment_μB_per_formula_unit": 3.0, "magnetisation_T": 0.14, "site_moments_μB": {"Tl": -0.06, "Ag": -0.06, "Mn": 3.63, "Se": -0.12}, "spin_polarisation_at_fermi_level_percent": 98, "whole_band_gap_of_the_insulating_spin_eV": 2.02, "with_spin_orbit": {"sizes_of_spin_moments_μB": {"Mn": 3.64}, "net_spin_moment_μB_per_formula_unit": 3.01}, "without_it_on_the_same_k_points": {"sizes_of_spin_moments_μB": {"Mn": 3.63}, "net_spin_moment_μB_per_formula_unit": 3.0}, "list_of_orders": [{"order": "parallel spins", "energy_meV_per_magnetic_atom": 0}, {"order": "spins opposed in 1/6 of the Mn–Mn pairs at 6.24 Å", "energy_meV_per_magnetic_atom": 30}, {"order": "spins opposed in all of the Mn–Mn pairs at 6.24 Å", "energy_meV_per_magnetic_atom": 49}, {"order": "spins opposed in 1/3 of the Mn–Mn pairs at 6.24 Å", "energy_meV_per_magnetic_atom": 54}]}, "structure": {"cell": {"a": 6.243}, "sites": [["Tl", "1a", 0, 0, 0], ["Ag", "3c", 0, 0.5, 0.5], ["Mn", "1b", 0.5, 0.5, 0.5], ["Se", "4e", 0.2737, 0.2737, 0.2737]], "relaxed_in": "r²SCAN+rVV10", "starting_structure": "a calculated one from the Open Quantum Materials Database"}, "ground_state": {"method": "r²SCAN+rVV10", "program": "dft", "energy_above_hull_meV_per_atom": 126}, "notes_on_the_results": {"notes": ["By their coarse meshes of k-points, the list's energies can be several meV off.", "This is the lowest state found from nine collinear starts. The list's distances and energies, per Mn, are from rougher runs with fewer k-points, on the structure relaxed from parallel spins. With the two compared states relaxed and with the full k-points, the best other state of short period (spins opposed in 1/3 of the pairs at 6.24 Å) lies 34 meV per Mn higher. An order that turns over less often, as with two layers up and two down, or unevenly, as with one spin in four, lies closer to parallel spins, at +15.3 meV per Mn with the full k-points, but isn't counted as the best other state. The list leaves out further states, from +83 up.", "The Mn ions lie on a symmetry axis and, by a rough count from the net moment, may have their d level partly filled. Uniform strains that split it led to no clearly lower state, but no run started from a Jahn–Teller distortion that alternates from ion to ion. So r²SCAN+rVV10 could have missed a gap that needs such a distortion, or an order of the orbitals or charges.", "It is a half-metal, with its gap in the minority spin."]}}